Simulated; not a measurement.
{"formula": "Sc3RhC4", "space_group": "Immm", "property": "surface energy and work function", "of": {"face": "(1 0 0)", "termination": "Sc3RhC4, with Sc3RhC4 at 1.70 Å beneath it as cut"}, "method": {"name": "r²SCAN on a slab", "program": "dft", "known_error": "In our r²SCAN tests, work functions were 0.2 eV too low on average and up to 0.7 (37 faces of 16 crystals), and five elements' mean surface energies within 21% of measurement; compounds' are untested."}, "notes": ["The surface stress is rough: in our test on one face of a metal, it went from 0.8 to 1.9 N/m with the mesh and the thickness.", "The slab is bare and stoichiometric. A learned potential (PET-OMat) chose its cut and starting positions, from which r²SCAN relaxed it. A reconstruction may have been missed, and no other thickness was tried.", "The remaining notes are on the crystal's structure and ground state.", "A measured crystal that otherwise matches it is reported with a distortion to a lower symmetry, which the calculated one lacks."], "values": {"surface_energy_J_per_m2": 2.2, "work_function_eV": 3.79, "tensile_surface_stress_averaged_over_directions_N_per_m": 0.5, "outer_atoms_move_out_from_slab_middle_A": {"Sc": -0.07, "Rh": -0.1, "C": -0.14}}, "structure": {"cell": {"a": 3.396, "b": 4.471, "c": 12.209}, "sites": [["Sc", "2a", 0, 0, 0], ["Sc", "4j", 0.5, 0, 0.3109], ["Rh", "2c", 0.5, 0.5, 0], ["C", "8l", 0, 0.3393, 0.3713]], "relaxed_in": "r²SCAN", "starting_structure": "a calculated one from the Materials Project", "slab": {"atoms": 56, "thickness_A": 11.9, "surface_cell": {"a": 4.47, "b": 12.21, "gamma": 90.0}}}, "ground_state": {"method": "r²SCAN", "program": "dft", "energy_above_hull_meV_per_atom": 0, "magnetic_order": "none"}, "notes_on_the_results": {"notes": ["The cut breaks 29.3 Sc–C (2.39 to 2.42 Å), 18.3 Sc–Sc (3.18 to 3.40 Å) and 14.7 Sc–Rh (2.81 to 2.87 Å) bonds per nm², for the two new faces together."]}, "run_times": {"this_property": ["The learned potential PET-OMat, first guess at the structure, which DFT may not use (8 atoms): 9 s on 4 vCPUs (AMD EPYC).", "The learned potential PET-OMat, screening and relaxations of candidate slabs, 3 runs (at most 112 atoms): from 45 s (1 face) to 4.1 min (15 faces) on 16 vCPUs, summing to 5.7 min.", "r²SCAN relaxation in a fixed cell, 3 runs (cell with vacuum): from 25 s (24 atoms, 99 k-points, 6 steps) to 68 s (40 atoms, 42 k-points, 7 steps) on 16 vCPUs (AMD EPYC), summing to 2.5 min.", "r²SCAN single point, 6 runs: from 23 s (8 atoms, 2,288 k-points) to 58 s (8 atoms, 2,535 k-points) on 16 vCPUs (AMD EPYC), summing to 4.0 min.", "Together these used 3.3 vCPU-hours.", "These runs were for 3 cuts of its faces together."]}}